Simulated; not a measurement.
{"formula": "La2GaAlO6", "space_group": "C2/m", "property": "Bader charges", "method": {"name": "r²SCAN, with Bader's analysis of the density", "program": "our DFT code", "known_error": "In our tests on over 100 crystals, our DFT code's and VASP's mean charges of an element differed by 0.01 e in the median, and by about 0.3 e at most, in perchlorates, where our DFT code's match a calculation with all the electrons."}, "notes": ["A Bader charge is not an oxidation state: in a salt it's usually smaller, and in an alloy it also counts how the atoms share the space.", "Our own script averages the atoms' charges, and gives any maximum of the density on a bond between two like atoms of a non-metal or metalloid to those atoms.", "The remaining notes are on the crystal's structure and ground state.", "The gap in r²SCAN is typically 20 to 30% too narrow, by our tests."], "values": {"mean_charges_e": {"La": 2.15, "Ga": 2.01, "Al": 2.59, "O": -1.48}, "mean_basin_volumes_Å3": {"La": 16.9, "Ga": 6.5, "Al": 3.1, "O": 11.7}}, "structure": {"cell": {"a": 9.402, "b": 5.424, "c": 5.46, "beta": 125.44}, "sites": [["La", "4i", 0.2499, 0, 0.747], ["Ga", "2a", 0, 0, 0], ["Al", "2d", 0, 0.5, 0.5], ["O", "4i", 0.2546, 0, 0.1967], ["O", "8j", 0.0304, 0.2542, 0.2853]], "relaxed_in": "r²SCAN", "starting_structure": "a calculated one from the Alexandria database"}, "ground_state": {"method": "r²SCAN", "program": "our DFT code", "energy_above_hull_meV_per_atom": 4, "magnetic_order": "none"}, "notes_on_the_results": {"notes": ["The remaining notes are on the crystal's structure and ground state.", "The crystal's relaxation began in space group P2_1/c with 20 atoms in the primitive cell, and ended within 0.03 Å of the higher symmetry of space group C2/m."]}, "run_times": {"this_property": ["Our DFT code, r²SCAN single point with Bader charges (10 atoms, 7×7×7 k-mesh): 17 s on 4 vCPUs (AMD EPYC)."]}}